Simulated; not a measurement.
{"formula": "Mg5Au4Zn2", "space_group": "C2/m", "property": "orbital make-up of the electronic states", "method": {"name": "r²SCAN, with Löwdin's projections of the states", "program": "our DFT code", "known_error": "In our tests on 61 crystals, our DFT code and VASP agreed within 0.05 eV on a centre and 1 point on a share nine times in ten, but another choice of orbitals often changes a share by 10 to 60% of itself, and typically moves a centre by 0.1 eV, or by 0.3 for an early metal's d and 0.7 for a metal's p."}, "notes": ["Our DFT code projects the states on free atoms' orbitals, made orthogonal by Löwdin's method, and our own script averages over energy, so counts and shares are approximate.", "A shell's centre is the mean energy of the middle 80% of its filled states, over all its element's atoms, and its marks are the means around their 10% and 90% points. Its count includes its share of the bonds, so a formally empty shell has one too.", "In our tests against measurement (in arXiv:1505.05245 and arXiv:2007.11150), r²SCAN put the d states of Zn and Cd 1.6 to 3.2 eV too high.", "Energies are from the Fermi level, and states are counted down to −12 eV, or −17 for Zn 3d. A shell may have gaps between its marks, so its centre is a mean and needn't be a level. Weight in a distant band can pull a mark far out, and the centre too.", "Densities of states are of both spins, and are converged to about 5%, except beside narrow peaks and in dips. Those at the Fermi level are averaged over about 0.1 eV, so beside a steep edge they take in its tail.", "These states are calculated without spin–orbit coupling, which would split Au 5d."], "caution": "Some of these results are doubtful; see the notes after them.", "structure": {"cell": {"a": 10.29, "b": 4.756, "c": 7.846, "beta": 90.65}, "sites": [["Mg", "2a", 0, 0, 0], ["Mg", "4i", 0.2958, 0, 0.0929], ["Mg", "4i", 0.3527, 0, 0.4652], ["Au", "4i", 0.1704, 0, 0.7245], ["Au", "4i", 0.4466, 0, 0.8025], ["Zn", "4i", 0.0763, 0, 0.3625]], "relaxed_in": "r²SCAN", "starting_structure": "a calculated one from the Alexandria database"}, "values": {"filled_shells": {"Au 5d": {"electrons_per_atom": 9.8, "centre_eV": -5.25, "lower_mark_eV": -6.3, "upper_mark_eV": -4.1}, "Zn 3d": {"electrons_per_atom": 10.0, "centre_eV": -7.82, "lower_mark_eV": -8.0, "upper_mark_eV": -7.2}}, "states_at_the_fermi_level_per_eV_per_atom": 0.23, "mean_states_per_eV_per_atom_in_ranges_from_the_fermi_level": {"−1.5 to 0 eV": 0.28, "−0.3 to 0 eV": 0.23, "0 to 0.3 eV": 0.24, "0 to 1.5 eV": 0.26}, "shares_at_the_fermi_level_percent": {"Au 5d": 6, "the rest": 93}, "states_at_the_fermi_level_per_eV_per_atom_of_its_element": {"Au 5d": 0.039, "Zn 3d": 0.004}}, "ground_state": {"method": "r²SCAN", "program": "our DFT code", "energy_above_hull_meV_per_atom": 89, "magnetic_order": "none"}, "notes_on_the_results": {"notes": ["Within 1.5 eV of the Fermi level the density of states, per eV and atom and averaged over about 0.1 eV, is highest (0.32) at −1.25 eV. Within 1.5 eV of the Fermi level it is lowest (0.23) at −0.20 eV.", "The rest of the states lies in shells that aren't named, such as most elements' outer s, or in no orbital, as between the atoms. At the Fermi level it is so large that the named shells are a poor description. Most metals' empty p shells aren't projected on, so their neighbours' counts and shares take in part of that weight."]}, "run_times": {"this_property": ["Our DFT code, r²SCAN single point with density of states (11 atoms, 320 k-points, 2,025-point k-mesh for the density of states): 65 s on 16 vCPUs (Intel Xeon)."]}}